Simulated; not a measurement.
{"material": "amorphous SiO₂/largely crystalline HfO₂ with an oxide layer of 75% Sn and 25% Sr", "family": "dipole layers between amorphous silica and largely crystalline hafnia", "design": {"dopant": "Sr", "codopant": "Sn", "share": 75}, "added_cations_1e14_per_cm2": {"Sn": 5.44, "Sr": 1.81}, "method": "Learned potentials made this structure. NEP89 quenched the two films, and PET-MAD relaxed them, and then, with every mass set to 25 u, melted the middle of the stack at 5000 K, held it at 3200 K for 4.5 ps, cooled it to 1400 K in 9 ps and then to 100 K, and relaxed it. r²SCAN at 500 eV (PAW, Γ point, dipole correction) then relaxed it for up to 12 steps, towards 0.12 eV/Å. Atoms tagged 0 stayed where the potentials put them, and those tagged 2 moved as one body. The undoped stacks' and crystalline oxides' values were calculated beforehand in the DFT code, with the same PAW files. A threshold shift is the vacuum step of a blank, which is the same stack with a layer of HfO₂, less this stack's.", "check_against_measurements": "This method missed its check: for six elements, differences between mean shifts were 0.32 V off, where 0.25 was allowed and predicting no change gives 0.44. That supports a large change's direction, and not its size. The other quantities are unchecked. No measured shift was compared for Sn. Measured with Sr alone, in other stacks: the most negative of five caps of unknown dose (Kirsch et al., Applied Physics Letters, 2008), whose shifts were 0.25 to 0.6 V in size (Sivasubramani et al., VLSI Symposium 2007).", "limits": "There is no silicon channel, gate metal or fixed charge, and the layer was put at the interface by hand. The potentials have no explicit long-range electrostatics. PET-MAD's energies favour large dipoles more than r²SCAN's do, so it probably exaggerates differences between layers. The slab's free faces can set its gap. The melt's height is fixed by an assumed volume for each oxide, which the added thickness mostly repeats.", "note": "This is one small glass. Its step scatters from glass to glass by 0.6 to 1.2 V, depending on the layer, so only the mean of many is a prediction. A state's shares are as the DFT code divides it among the atoms, and another division would give other shares.", "zero_of_the_shifts": "The blank only adds HfO₂ to HfO₂, which should shift nothing, yet its vacuum step lies 0.26 ± 0.05 V from that of the stack with no layer, for an unknown cause. So the zero of these shifts is unsure by about that much, and those from the blank were mostly more negative than the measured ones.", "threshold_shift_of_all_cells_V": {"mean": -0.288, "standard_error": 0.073, "cells": 123, "mean_from_the_stack_with_no_layer": -0.022}, "r2SCAN": {"vacuum_step_hafnia_less_silica_eV": -0.672, "slab_gap_eV": 2.873, "highest_filled_state_shares": {"O": 0.96, "Si": 0.0, "Hf": 0.04, "Sn": 0.0, "Sr": 0.0}, "lowest_empty_state_shares": {"O": 0.59, "Si": 0.04, "Hf": 0.03, "Sn": 0.33, "Sr": 0.02}, "threshold_shift_V": -0.604, "largest_force_left_eV_per_angstrom": 0.477, "dopants": {"Sn": {"effective_coordination_number": 4.9, "oxygen_bond_angstrom": 2.023, "share_of_its_oxygens_on_Si": 0.28, "share_of_its_oxygens_on_Hf": 0.56}, "Sr": {"effective_coordination_number": 4.82, "oxygen_bond_angstrom": 2.57, "share_of_its_oxygens_on_Si": 0.55, "share_of_its_oxygens_on_Hf": 0.27}}, "Si_O_Si_bridges": 44, "oxygens_on_one_Si": 8, "O_O_bonds": 0}, "structure_from_the_learned_potentials": {"cell_angstrom": [10.5, 10.5, 29.0], "elements": "O O O O O O Si O Si Si Si O O O O O Si Si Si O O O O O O Si Si Si O O O Si O O O O Si O O O O Si O O O O Si Si O O Si Si O O Si O O O O O Si Si Si Si O O O Si O O O Si O O Hf O O Hf Hf Hf O O O Hf O O O O Hf O O O Hf O O Hf O O O O Hf O Hf O O Hf O O O O O O Hf Hf Hf O Hf Hf O O O Hf Hf O Hf O O O Hf O Hf O O O O O O O O Hf Hf O O Hf Sn Sn O Sr Sr O O O O Sn O O O O O Sn O Sn Sn O O O", "tags": "0100011001001011101011011001110111101000011011110111000011000001101010102222111211211221221221212221112212222111221111111222111212112121212222111111111111111111111111", "positions_angstrom": [[2.609, 7.785, 8.095], [4.69, 5.003, 11.699], [5.663, 5.964, 8.312], [4.306, 8.141, 6.146], [8.296, 1.01, 5.983], [8.343, 8.803, 11.332], [5.249, 1.52, 13.241], [8.242, 5.737, 7.307], [5.286, 4.387, 8.245], [9.011, 4.132, 11.303], [10.488, 8.053, 6.26], [6.395, 3.799, 7.236], [2.938, 3.771, 13.33], [2.153, 3.563, 5.526], [5.43, 3.64, 9.661], [1.304, 9.76, 9.297], [0.937, 5.829, 10.932], [8.825, 5.439, 5.82], [1.271, 8.173, 8.913], [3.838, 4.085, 7.583], [1.152, 1.592, 13.057], [2.115, 5.884, 12.059], [0.274, 1.742, 5.816], [5.969, 2.03, 14.569], [9.491, 3.516, 9.843], [6.728, 1.001, 6.313], [0.624, 3.317, 6.061], [4.946, 9.793, 11.418], [7.579, 6.926, 9.686], [9.868, 0.306, 10.63], [6.477, 1.127, 7.941], [5.853, 0.205, 9.141], [3.986, 6.091, 13.934], [7.222, 0.346, 10.144], [4.645, 0.427, 10.289], [6.797, 8.0, 7.33], [0.497, 3.443, 9.2], [1.538, 8.068, 5.742], [9.853, 0.628, 8.011], [2.889, 5.972, 6.071], [6.051, 10.086, 5.889], [3.414, 5.165, 12.691], [1.085, 1.942, 9.479], [4.785, 4.361, 5.166], [9.12, 2.749, 15.348], [1.361, 4.625, 9.917], [2.355, 2.325, 13.873], [0.285, 0.538, 9.327], [9.567, 6.902, 5.522], [5.575, 2.589, 12.072], [8.398, 10.423, 11.216], [7.128, 7.796, 10.995], [9.976, 4.324, 5.491], [4.895, 9.647, 8.211], [7.15, 6.618, 8.124], [6.222, 2.207, 5.329], [10.365, 7.923, 13.559], [1.059, 7.32, 10.272], [7.487, 4.775, 5.057], [0.604, 3.731, 7.615], [3.409, 4.463, 6.049], [5.507, 8.925, 6.892], [6.265, 3.812, 5.616], [5.823, 3.917, 11.204], [3.893, 8.797, 12.195], [0.049, 7.833, 7.912], [7.382, 4.393, 11.274], [2.859, 7.511, 6.511], [6.578, 7.104, 12.372], [9.984, 9.557, 5.911], [8.448, 0.536, 12.726], [9.77, 0.587, 6.404], [8.822, 3.608, 21.929], [1.829, 8.859, 21.936], [7.072, 10.273, 22.414], [3.572, 1.213, 23.943], [5.682, 0.047, 12.665], [6.653, 8.873, 16.632], [1.933, 3.992, 19.685], [5.324, 2.36, 23.517], [8.527, 6.74, 18.532], [1.837, 6.1, 18.931], [3.578, 8.904, 23.894], [7.175, 2.374, 16.075], [2.098, 9.299, 18.41], [1.825, 6.137, 22.126], [7.075, 6.464, 23.938], [6.008, 6.932, 17.549], [7.074, 5.023, 22.412], [1.825, 3.61, 21.931], [0.553, 2.317, 19.884], [5.327, 3.606, 21.93], [3.574, 10.272, 22.417], [3.909, 7.584, 19.829], [8.824, 8.857, 21.932], [10.361, 5.861, 18.354], [0.076, 6.464, 23.94], [5.323, 0.886, 22.128], [7.074, 1.214, 23.938], [0.24, 8.075, 16.856], [1.835, 8.022, 19.871], [9.386, 3.213, 12.54], [8.823, 2.361, 23.514], [3.576, 3.655, 23.888], [1.418, 0.991, 17.576], [1.826, 7.608, 23.518], [1.825, 0.887, 22.128], [0.074, 1.215, 23.941], [3.576, 6.462, 23.939], [3.293, 2.42, 19.507], [7.277, 2.224, 19.992], [4.99, 4.523, 18.227], [0.074, 10.274, 22.416], [3.575, 5.023, 22.412], [8.538, 8.302, 19.799], [7.871, 7.442, 15.745], [5.379, 3.177, 19.66], [7.619, 5.723, 16.985], [6.636, 7.597, 20.063], [8.254, 9.335, 18.148], [9.053, 1.783, 18.019], [5.325, 7.609, 23.514], [1.824, 2.36, 23.516], [0.074, 8.905, 23.892], [5.31, 6.134, 19.426], [3.556, 10.255, 20.35], [6.08, 2.18, 17.809], [8.824, 0.884, 22.126], [1.837, 0.728, 19.556], [5.323, 8.858, 21.929], [7.368, 0.676, 18.534], [7.06, 10.108, 20.32], [5.325, 6.135, 22.124], [10.46, 4.766, 20.224], [7.072, 8.906, 23.888], [7.27, 0.324, 16.353], [7.074, 3.657, 23.89], [8.723, 4.337, 18.213], [0.071, 3.656, 23.887], [0.074, 5.024, 22.413], [8.825, 7.609, 23.517], [8.825, 6.136, 22.126], [0.372, 10.082, 20.325], [9.118, 3.123, 19.736], [5.054, 7.72, 13.511], [5.215, 9.132, 19.896], [9.678, 5.659, 16.295], [1.516, 9.398, 12.869], [4.098, 4.241, 16.071], [6.641, 4.821, 20.239], [5.851, 8.733, 10.558], [10.425, 7.466, 19.844], [10.482, 0.595, 15.416], [9.736, 1.657, 13.728], [1.952, 2.692, 15.393], [5.59, 9.846, 18.106], [3.655, 1.375, 13.583], [0.974, 3.929, 17.766], [3.741, 4.861, 20.357], [0.216, 2.332, 16.687], [5.455, 8.703, 15.075], [1.352, 9.724, 16.515], [9.825, 7.354, 15.26], [6.613, 4.321, 15.973], [2.416, 9.299, 14.994], [9.914, 5.525, 11.425]]}, "structure_after_r2SCAN": {"cell_angstrom": [10.5, 10.5, 29.0], "elements": "O O O O O O Si O Si Si Si O O O O O Si Si Si O O O O O O Si Si Si O O O Si O O O O Si O O O O Si O O O O Si Si O O Si Si O O Si O O O O O Si Si Si Si O O O Si O O O Si O O Hf O O Hf Hf Hf O O O Hf O O O O Hf O O O Hf O O Hf O O O O Hf O Hf O O Hf O O O O O O Hf Hf Hf O Hf Hf O O O Hf Hf O Hf O O O Hf O Hf O O O O O O O O Hf Hf O O Hf Sn Sn O Sr Sr O O O O Sn O O O O O Sn O Sn Sn O O O", "tags": "0100011001001011101011011001110111101000011011110111000011000001101010102222111211211221221221212221112212222111221111111222111212112121212222111111111111111111111111", "positions_angstrom": [[2.609, 7.785, 8.095], [4.821, 5.014, 11.581], [5.663, 5.964, 8.312], [4.306, 8.141, 6.146], [8.296, 1.01, 5.983], [8.295, 8.779, 11.313], [5.259, 1.402, 13.05], [8.242, 5.737, 7.307], [5.286, 4.387, 8.245], [9.047, 4.112, 11.275], [10.488, 8.053, 6.26], [6.395, 3.799, 7.236], [3.202, 3.708, 13.106], [2.153, 3.563, 5.526], [5.472, 3.577, 9.617], [1.314, 9.751, 9.302], [0.986, 5.827, 10.938], [8.825, 5.439, 5.82], [1.274, 8.163, 8.909], [3.838, 4.085, 7.583], [1.24, 1.771, 12.541], [2.224, 5.842, 11.983], [0.274, 1.742, 5.816], [5.76, 1.793, 14.506], [9.536, 3.479, 9.834], [6.728, 1.001, 6.313], [0.624, 3.317, 6.061], [4.925, 9.777, 11.256], [7.559, 6.924, 9.686], [9.906, 0.258, 10.644], [6.477, 1.127, 7.941], [5.901, 0.175, 9.133], [4.055, 6.049, 13.852], [7.293, 0.403, 10.105], [4.689, 0.517, 10.23], [6.797, 8.0, 7.33], [0.537, 3.435, 9.197], [1.538, 8.068, 5.742], [9.853, 0.628, 8.011], [2.889, 5.972, 6.071], [6.051, 10.086, 5.889], [3.56, 5.174, 12.569], [1.116, 1.923, 9.451], [4.785, 4.361, 5.166], [9.467, 2.299, 15.199], [1.39, 4.627, 9.896], [2.471, 2.295, 13.461], [0.295, 0.533, 9.318], [9.567, 6.902, 5.522], [5.744, 2.564, 12.043], [8.392, 10.388, 11.187], [7.024, 7.82, 10.966], [9.976, 4.324, 5.491], [4.895, 9.647, 8.211], [7.15, 6.618, 8.124], [6.222, 2.207, 5.329], [10.762, 7.635, 13.092], [1.075, 7.314, 10.262], [7.487, 4.775, 5.057], [0.604, 3.731, 7.615], [3.409, 4.463, 6.049], [5.507, 8.925, 6.892], [6.265, 3.812, 5.616], [5.913, 3.892, 11.138], [3.792, 8.812, 11.861], [0.049, 7.833, 7.912], [7.443, 4.426, 11.188], [2.859, 7.511, 6.511], [6.267, 7.302, 12.288], [9.984, 9.557, 5.911], [8.465, 0.51, 12.698], [9.77, 0.587, 6.404], [9.444, 3.177, 21.476], [2.451, 8.428, 21.483], [7.694, 9.842, 21.961], [4.194, 0.782, 23.49], [5.722, -0.082, 12.54], [7.203, 8.468, 16.22], [2.542, 3.58, 19.259], [5.946, 1.929, 23.064], [9.109, 6.298, 18.077], [2.435, 5.694, 18.456], [4.199, 8.473, 23.441], [7.387, 1.937, 15.616], [2.739, 8.882, 17.849], [2.447, 5.706, 21.673], [7.697, 6.032, 23.485], [6.592, 6.507, 17.107], [7.696, 4.592, 21.96], [2.446, 3.178, 21.478], [1.21, 1.891, 19.461], [5.949, 3.175, 21.477], [4.195, 9.841, 21.964], [4.495, 7.182, 19.375], [9.446, 8.426, 21.479], [10.949, 5.41, 17.929], [0.697, 6.032, 23.487], [5.944, 0.454, 21.675], [7.696, 0.783, 23.486], [0.804, 7.752, 16.282], [2.43, 7.653, 19.383], [9.303, 3.18, 12.534], [9.445, 1.929, 23.061], [4.197, 3.224, 23.435], [2.024, 0.599, 17.033], [2.448, 7.177, 23.065], [2.446, 0.456, 21.675], [0.695, 0.784, 23.488], [4.198, 6.03, 23.486], [3.9, 2.01, 19.037], [7.878, 1.812, 19.558], [5.584, 4.104, 17.78], [0.696, 9.843, 21.964], [4.196, 4.592, 21.959], [9.131, 7.865, 19.336], [8.389, 7.032, 15.295], [5.979, 2.776, 19.242], [8.193, 5.292, 16.531], [7.227, 7.178, 19.6], [8.868, 8.922, 17.698], [9.764, 1.257, 17.754], [5.947, 7.178, 23.061], [2.446, 1.929, 23.063], [0.695, 8.474, 23.439], [5.89, 5.72, 18.975], [4.15, 9.821, 19.883], [6.658, 1.771, 17.42], [9.446, 0.453, 21.673], [2.481, 0.331, 19.047], [5.944, 8.426, 21.476], [7.999, 0.26, 18.103], [7.698, 9.676, 19.874], [5.947, 5.704, 21.671], [11.068, 4.344, 19.798], [7.693, 8.475, 23.436], [7.823, -0.043, 15.914], [7.696, 3.226, 23.437], [9.325, 3.878, 17.779], [0.693, 3.225, 23.434], [0.696, 4.593, 21.96], [9.447, 7.178, 23.064], [9.447, 5.705, 21.673], [1.079, 9.625, 19.834], [9.733, 2.693, 19.326], [4.679, 7.94, 13.531], [5.823, 8.707, 19.456], [10.258, 5.269, 15.835], [1.498, 9.478, 12.47], [4.573, 4.061, 15.646], [7.232, 4.414, 19.779], [5.895, 8.848, 10.316], [11.028, 7.055, 19.352], [11.111, 0.21, 14.782], [9.976, 1.539, 13.438], [2.108, 2.547, 14.997], [6.206, 9.48, 17.71], [3.644, 1.214, 13.121], [1.52, 3.517, 17.395], [4.362, 4.439, 19.907], [0.676, 1.937, 16.351], [5.749, 8.524, 14.99], [1.942, 9.345, 16.011], [10.329, 6.945, 14.777], [7.135, 3.938, 15.502], [2.955, 8.775, 14.408], [9.982, 5.467, 11.443]]}, "run_times": ["melt and quench of 2 cells with the learned potential PET-MAD, 64 runs (166 atoms): 2,169 to 5,450 s each on 4 vCPUs (AMD EPYC, Intel Xeon).", "r²SCAN relaxation, 127 runs (166 atoms): 110 to 1,096 s each on 16 vCPUs (AMD EPYC, Intel Xeon).", "HSE06 single point, 4 runs (166 atoms): 696 to 1,161 s each on 16 vCPUs (Intel Xeon)."]}